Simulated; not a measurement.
{"material": "monolayer PtS₂ on Ti(11-20)", "family": "contacts to monolayer semiconductors", "design": {"channel": "PtS2", "contact": "Ti", "face": "(11-20)"}, "system": "monolayer PtS₂ on Ti(11-20)", "channel": "PtS₂", "contact": "Ti", "contact_structure": "hcp", "contact_face": "(11-20)", "method": "One unstrained sheet on a slab of the contact, relaxed in r²SCAN+rVV10 by our DFT code, with 0.1 eV of Gaussian smearing, from a structure that the learned potential PET-MAD had chosen and relaxed. The free sheet's HSE06 band edges, with spin–orbit shifts from r²SCAN in VASP, are placed by the electrostatic potential at the sheet's innermost atoms. The values are the cells' weighted mean.", "check_against_measurements": {"summary": "Against published spectra of 18 monolayers on clean conductors (such as those of Bruix et al.), hole barriers were 0.20 eV off (root mean square, and 0.64 at worst), and the change from one channel to another 0.13 eV off, while three monolayer transistors' electron barriers (Xing et al. and Liu et al.) were 0.16 to 0.63 eV under the calculated ones. The change from one contact to another is much less sure: in those spectra it was 0.23 eV off, no better than predicting no change (0.20), and in devices, mostly of thicker flakes that were calculated as one sheet, it was 0.34 eV off against 0.42, a gain that rests on one laboratory's series, with only 5 of 14 large calculated changes measured at half their size or more. One more measured contact gave no result, as its relaxation didn't settle. A later comparison, with one spectrum each of MoSSe, WSSe, PtTe₂, phosphorene, arsenene and PbI₂ (such as that of Sakano et al.), was worse: their hole barriers were 0.38 eV off (0.73 for phosphorene), and a change of channel 0.41 eV, against 0.73 for predicting none. Beyond those, only the dichalcogenides of Mo and W, PtSe₂, InSe and GaSe were compared. The other properties, the metallic compounds and most of the other contacts weren't.", "properties": {"electron barrier": {"bar": "missed, with an error of 0.23 eV in a change of contact in spectra, against 0.20 for predicting no change, though it met the bar in devices and, over all the spectra, for a change of channel", "least_change_taken_as_resolved": "0.45 eV"}, "hole barrier": {"bar": "missed, with an error of 0.23 eV in a change of contact in spectra, against 0.20 for predicting no change, though it met the bar in devices and, over all the spectra, for a change of channel", "least_change_taken_as_resolved": "0.45 eV"}}, "failed": {"a barrier's change between two contacts, against spectra": "an error in a change of 0.23 eV, against a bar of 0.40 and 0.20 for predicting no change, though it beat that against devices"}}, "limits": "This is an ideal, clean and static contact to an undoped sheet, unlike a metal that is evaporated straight onto one. The free sheet's edges are moved rigidly, which leaves out the contact's screening of the gap and the mixing of their states. Barriers read from transistors can be far lower. Only pure Fe, Co and Ni have spin, and no charge density wave is looked for, though a contact's free top layer can relax into one. The sheet can shift one thin slab's work function by up to about 0.3 eV.", "caution": "Some of these results are doubtful; see the notes after them.", "definitions": "The electron barrier is the sheet's conduction edge less the Fermi level, and the hole barrier the Fermi level less its valence edge. The spacing is between the two facing planes of atoms. The work of separation parts the two without letting either relax.", "free_sheet": {"structure": "1T", "lattice_A": [3.523, 3.523], "ionisation_energy_eV": 6.964, "electron_affinity_eV": 4.313}, "values": {"electron_barrier_eV": 2.319, "hole_barrier_eV": 0.331, "work_function_of_slab_underside_eV": 3.348, "vacuum_level_change_on_adding_sheet_eV": 2.148, "rigid_work_of_separation_J_per_m2": 10.359, "spacing_between_outer_planes_A": 0.569}, "cells": [{"contact_thickness": "6 planes", "contact_strains": [0.0422, -0.0105], "area_A2": 96.75, "weight": 0.5, "values": {"electron_barrier_eV": 2.417, "hole_barrier_eV": 0.234, "work_function_of_slab_underside_eV": 3.338, "vacuum_level_change_on_adding_sheet_eV": 2.12, "rigid_work_of_separation_J_per_m2": 10.759, "spacing_between_outer_planes_A": 0.542}, "largest_force_eV_per_A": 0.02, "structure_from_learned_potential": {"cell_A": [[10.57, 0.0, 0.0], [-5.285, 9.154, 0.0], [0.0, 0.0, 26.192]], "symbols": ["Pt", "S", "S", "Pt", "S", "S", "Pt", "S", "S", "Pt", "S", "S", "Pt", "S", "S", "Pt", "S", "S", "Pt", "S", "S", "Pt", "S", "S", "Pt", "S", "S", "Ti", "Ti", "Ti", "Ti", "Ti", "Ti", "Ti", "Ti", "Ti", "Ti", "Ti", "Ti", "Ti", "Ti", "Ti", "Ti", "Ti", "Ti", "Ti", "Ti", "Ti", "Ti", "Ti", "Ti", "Ti", "Ti", "Ti", "Ti", "Ti", "Ti", "Ti", "Ti", "Ti", "Ti", "Ti", "Ti", "Ti", "Ti", "Ti", "Ti", "Ti", "Ti", "Ti", "Ti", "Ti", "Ti", "Ti", "Ti"], "positions_A": [[4.621, 7.487, 16.806], [4.148, 9.234, 18.424], [6.138, 7.085, 14.861], [2.345, 10.533, 18.248], [2.834, 12.544, 19.033], [4.2, 11.171, 15.1], [0.998, 13.517, 17.61], [0.88, 15.741, 18.263], [2.678, 14.338, 16.247], [8.315, 7.3, 17.181], [8.436, 9.341, 18.092], [10.556, 8.851, 15.198], [6.218, 9.842, 17.944], [6.366, 11.714, 19.192], [7.349, 10.014, 15.061], [4.936, 13.401, 18.841], [4.182, 15.539, 19.088], [5.31, 14.254, 14.903], [11.66, 6.71, 18.641], [11.462, 8.95, 18.838], [13.731, 7.944, 15.027], [10.224, 10.504, 17.115], [9.802, 12.337, 18.478], [11.623, 11.963, 15.188], [7.731, 13.358, 18.441], [8.527, 15.444, 18.473], [8.424, 13.226, 15.089], [-0.046, 0.006, 14.228], [-2.147, 4.039, 14.358], [4.178, 1.912, 14.51], [1.181, 7.009, 14.143], [1.06, 2.955, 14.292], [-2.136, 7.853, 14.599], [5.405, 4.867, 14.896], [7.393, 0.839, 14.386], [-4.032, 6.855, 12.579], [-1.296, 2.233, 12.583], [-0.052, 9.135, 12.657], [2.833, 4.523, 12.725], [2.356, 0.5, 12.617], [-0.133, 4.962, 12.53], [6.341, 2.765, 12.692], [3.67, 7.341, 12.691], [-2.642, 4.577, 11.259], [-5.285, 9.154, 11.259], [1.321, 6.865, 11.259], [3.964, 2.288, 11.259], [-1.541, 7.247, 11.259], [1.101, 2.67, 11.259], [7.707, 0.381, 11.259], [5.065, 4.958, 11.259], [-1.321, 2.288, 9.771], [-3.964, 6.865, 9.771], [2.642, 4.577, 9.771], [0.0, 9.154, 9.771], [-0.22, 4.958, 9.771], [2.422, 0.381, 9.771], [3.744, 7.247, 9.771], [6.386, 2.67, 9.771], [-5.285, 9.154, 8.335], [-2.642, 4.577, 8.335], [3.964, 2.288, 8.335], [1.321, 6.865, 8.335], [1.101, 2.67, 8.335], [-1.541, 7.247, 8.335], [5.065, 4.958, 8.335], [7.707, 0.381, 8.335], [-3.964, 6.865, 7.0], [-1.321, 2.288, 7.0], [0.0, 9.154, 7.0], [2.642, 4.577, 7.0], [2.422, 0.381, 7.0], [-0.22, 4.958, 7.0], [6.386, 2.67, 7.0], [3.744, 7.247, 7.0]]}, "structure_after_dft": {"cell_A": [[10.57, 0.0, 0.0], [-5.285, 9.154, 0.0], [0.0, 0.0, 26.192]], "symbols": ["Pt", "S", "S", "Pt", "S", "S", "Pt", "S", "S", "Pt", "S", "S", "Pt", "S", "S", "Pt", "S", "S", "Pt", "S", "S", "Pt", "S", "S", "Pt", "S", "S", "Ti", "Ti", "Ti", "Ti", "Ti", "Ti", "Ti", "Ti", "Ti", "Ti", "Ti", "Ti", "Ti", "Ti", "Ti", "Ti", "Ti", "Ti", "Ti", "Ti", "Ti", "Ti", "Ti", "Ti", "Ti", "Ti", "Ti", "Ti", "Ti", "Ti", "Ti", "Ti", "Ti", "Ti", "Ti", "Ti", "Ti", "Ti", "Ti", "Ti", "Ti", "Ti", "Ti", "Ti", "Ti", "Ti", "Ti", "Ti"], "positions_A": [[5.398, 8.035, 16.78], [4.135, 9.054, 18.356], [6.311, 7.295, 14.8], [2.123, 10.045, 17.716], [2.265, 12.076, 18.734], [4.105, 11.283, 15.151], [0.476, 13.339, 17.848], [-0.93, 15.008, 17.326], [2.168, 14.297, 16.478], [7.912, 7.212, 17.424], [8.096, 9.123, 18.622], [10.33, 8.943, 14.982], [6.109, 10.129, 18.325], [5.653, 11.621, 19.946], [7.258, 10.237, 14.932], [4.327, 13.118, 18.949], [3.722, 15.282, 19.138], [5.096, 14.517, 14.962], [11.15, 6.186, 18.484], [11.501, 8.364, 18.652], [13.714, 7.91, 14.859], [10.087, 10.081, 18.27], [9.363, 12.124, 18.865], [11.427, 12.146, 14.916], [7.152, 12.716, 18.601], [7.504, 14.481, 17.289], [8.326, 13.292, 14.829], [-0.2, 0.129, 14.218], [-2.305, 4.131, 14.466], [4.066, 2.042, 14.227], [1.085, 7.18, 14.026], [0.87, 3.132, 14.344], [-1.81, 7.132, 14.857], [5.221, 5.146, 15.144], [7.286, 0.878, 15.192], [-3.92, 6.733, 12.596], [-1.336, 2.303, 12.61], [-0.082, 9.257, 12.555], [2.748, 4.579, 12.562], [2.304, 0.449, 12.619], [-0.229, 4.994, 12.557], [6.344, 2.774, 12.558], [3.671, 7.346, 12.602], [-2.642, 4.577, 11.215], [-5.285, 9.154, 11.215], [1.321, 6.865, 11.215], [3.964, 2.288, 11.215], [-1.541, 7.247, 11.215], [1.101, 2.67, 11.215], [7.707, 0.381, 11.215], [5.065, 4.958, 11.215], [-1.321, 2.288, 9.756], [-3.964, 6.865, 9.756], [2.642, 4.577, 9.756], [0.0, 9.154, 9.756], [-0.22, 4.958, 9.756], [2.422, 0.381, 9.756], [3.744, 7.247, 9.756], [6.386, 2.67, 9.756], [-5.285, 9.154, 8.334], [-2.642, 4.577, 8.334], [3.964, 2.288, 8.334], [1.321, 6.865, 8.334], [1.101, 2.67, 8.334], [-1.541, 7.247, 8.334], [5.065, 4.958, 8.334], [7.707, 0.381, 8.334], [-3.964, 6.865, 6.998], [-1.321, 2.288, 6.998], [0.0, 9.154, 6.998], [2.642, 4.577, 6.998], [2.422, 0.381, 6.998], [-0.22, 4.958, 6.998], [6.386, 2.67, 6.998], [3.744, 7.247, 6.998]]}}, {"contact_thickness": "7 planes", "contact_strains": [0.0422, -0.0105], "area_A2": 96.75, "weight": 0.5, "values": {"electron_barrier_eV": 2.222, "hole_barrier_eV": 0.428, "work_function_of_slab_underside_eV": 3.358, "vacuum_level_change_on_adding_sheet_eV": 2.177, "rigid_work_of_separation_J_per_m2": 9.959, "spacing_between_outer_planes_A": 0.597}, "largest_force_eV_per_A": 0.036, "structure_from_learned_potential": {"cell_A": [[10.57, 0.0, 0.0], [-5.285, 9.154, 0.0], [0.0, 0.0, 27.309]], "symbols": ["Pt", "S", "S", "Pt", "S", "S", "Pt", "S", "S", "Pt", "S", "S", "Pt", "S", "S", "Pt", "S", "S", "Pt", "S", "S", "Pt", "S", "S", "Pt", "S", "S", "Ti", "Ti", "Ti", "Ti", "Ti", "Ti", "Ti", "Ti", "Ti", "Ti", "Ti", "Ti", "Ti", "Ti", "Ti", "Ti", "Ti", "Ti", "Ti", "Ti", "Ti", "Ti", "Ti", "Ti", "Ti", "Ti", "Ti", "Ti", "Ti", "Ti", "Ti", "Ti", "Ti", "Ti", "Ti", "Ti", "Ti", "Ti", "Ti", "Ti", "Ti", "Ti", "Ti", "Ti", "Ti", "Ti", "Ti", "Ti", "Ti", "Ti", "Ti", "Ti", "Ti", "Ti", "Ti", "Ti"], "positions_A": [[1.23, 0.112, 19.618], [0.933, 2.247, 20.121], [2.15, 0.781, 16.491], [-0.737, 3.303, 18.924], [-0.517, 5.17, 20.309], [-0.33, 5.354, 16.202], [-2.039, 6.832, 18.831], [-1.768, 8.924, 19.695], [0.069, 9.062, 16.608], [5.01, 1.272, 18.6], [4.164, 3.094, 19.628], [6.284, 3.099, 16.292], [2.031, 3.385, 18.529], [2.693, 6.033, 19.123], [2.957, 4.052, 16.464], [0.494, 6.335, 18.189], [1.44, 7.624, 19.865], [3.28, 7.826, 16.333], [7.522, 0.554, 19.544], [7.815, 2.673, 20.055], [9.516, 1.849, 16.661], [6.144, 4.001, 18.895], [6.214, 6.266, 19.637], [8.166, 4.702, 17.955], [4.595, 6.963, 18.065], [4.339, 8.67, 19.88], [6.499, 6.771, 16.372], [0.047, -0.154, 15.745], [-2.674, 4.815, 15.566], [4.17, 1.988, 15.831], [1.137, 7.105, 15.59], [0.959, 2.873, 15.864], [-1.938, 7.778, 16.196], [4.984, 5.078, 15.834], [7.446, 0.87, 15.902], [-3.998, 6.977, 14.015], [-1.279, 2.216, 14.128], [-0.049, 9.2, 14.108], [2.676, 4.521, 14.087], [2.353, 0.517, 14.075], [-0.16, 4.904, 13.943], [6.39, 2.675, 13.96], [3.701, 7.24, 14.044], [-2.642, 4.577, 12.705], [-5.285, 9.154, 12.705], [1.321, 6.865, 12.705], [3.964, 2.288, 12.705], [-1.541, 7.247, 12.705], [1.101, 2.67, 12.705], [7.707, 0.381, 12.705], [5.065, 4.958, 12.705], [-1.321, 2.288, 11.227], [-3.964, 6.865, 11.227], [2.642, 4.577, 11.227], [0.0, 9.154, 11.227], [-0.22, 4.958, 11.227], [2.422, 0.381, 11.227], [3.744, 7.247, 11.227], [6.386, 2.67, 11.227], [-5.285, 9.154, 9.756], [-2.642, 4.577, 9.756], [3.964, 2.288, 9.756], [1.321, 6.865, 9.756], [1.101, 2.67, 9.756], [-1.541, 7.247, 9.756], [5.065, 4.958, 9.756], [7.707, 0.381, 9.756], [-3.964, 6.865, 8.33], [-1.321, 2.288, 8.33], [0.0, 9.154, 8.33], [2.642, 4.577, 8.33], [2.422, 0.381, 8.33], [-0.22, 4.958, 8.33], [6.386, 2.67, 8.33], [3.744, 7.247, 8.33], [-2.642, 4.577, 7.0], [-5.285, 9.154, 7.0], [1.321, 6.865, 7.0], [3.964, 2.288, 7.0], [-1.541, 7.247, 7.0], [1.101, 2.67, 7.0], [7.707, 0.381, 7.0], [5.065, 4.958, 7.0]]}, "structure_after_dft": {"cell_A": [[10.57, 0.0, 0.0], [-5.285, 9.154, 0.0], [0.0, 0.0, 27.309]], "symbols": ["Pt", "S", "S", "Pt", "S", "S", "Pt", "S", "S", "Pt", "S", "S", "Pt", "S", "S", "Pt", "S", "S", "Pt", "S", "S", "Pt", "S", "S", "Pt", "S", "S", "Ti", "Ti", "Ti", "Ti", "Ti", "Ti", "Ti", "Ti", "Ti", "Ti", "Ti", "Ti", "Ti", "Ti", "Ti", "Ti", "Ti", "Ti", "Ti", "Ti", "Ti", "Ti", "Ti", "Ti", "Ti", "Ti", "Ti", "Ti", "Ti", "Ti", "Ti", "Ti", "Ti", "Ti", "Ti", "Ti", "Ti", "Ti", "Ti", "Ti", "Ti", "Ti", "Ti", "Ti", "Ti", "Ti", "Ti", "Ti", "Ti", "Ti", "Ti", "Ti", "Ti", "Ti", "Ti", "Ti"], "positions_A": [[1.192, 0.103, 19.65], [0.831, 2.304, 19.908], [2.137, 0.813, 16.447], [-0.908, 3.33, 18.751], [-0.613, 5.042, 20.286], [-0.589, 5.697, 16.114], [-1.904, 6.87, 18.787], [-1.712, 9.0, 19.668], [0.026, 9.063, 16.594], [4.97, 1.297, 18.58], [4.015, 3.001, 19.726], [6.376, 3.03, 16.211], [1.98, 3.434, 18.34], [2.561, 5.823, 19.534], [3.069, 4.141, 16.387], [0.487, 5.798, 18.156], [1.297, 7.524, 19.527], [3.301, 7.731, 16.37], [7.495, 0.343, 19.141], [7.735, 2.46, 19.799], [9.53, 1.896, 16.635], [5.948, 4.014, 19.067], [6.746, 6.997, 20.038], [7.918, 4.816, 18.002], [4.708, 6.368, 19.203], [4.266, 8.601, 19.865], [6.459, 6.85, 16.286], [0.025, -0.178, 15.785], [-2.798, 4.906, 15.534], [4.198, 2.013, 15.809], [1.113, 7.168, 15.58], [1.023, 2.877, 15.839], [-1.926, 7.801, 16.107], [5.172, 5.014, 16.89], [7.482, 0.721, 16.166], [-4.113, 6.952, 13.944], [-1.286, 2.191, 14.146], [-0.03, 9.222, 14.064], [2.756, 4.531, 14.063], [2.369, 0.489, 14.031], [-0.112, 4.849, 14.001], [6.388, 2.72, 13.931], [3.631, 7.377, 14.028], [-2.642, 4.577, 12.665], [-5.285, 9.154, 12.665], [1.321, 6.865, 12.665], [3.964, 2.288, 12.665], [-1.541, 7.247, 12.665], [1.101, 2.67, 12.665], [7.707, 0.381, 12.665], [5.065, 4.958, 12.665], [-1.321, 2.288, 11.195], [-3.964, 6.865, 11.195], [2.642, 4.577, 11.195], [0.0, 9.154, 11.195], [-0.22, 4.958, 11.195], [2.422, 0.381, 11.195], [3.744, 7.247, 11.195], [6.386, 2.67, 11.195], [-5.285, 9.154, 9.758], [-2.642, 4.577, 9.758], [3.964, 2.288, 9.758], [1.321, 6.865, 9.758], [1.101, 2.67, 9.758], [-1.541, 7.247, 9.758], [5.065, 4.958, 9.758], [7.707, 0.381, 9.758], [-3.964, 6.865, 8.325], [-1.321, 2.288, 8.325], [0.0, 9.154, 8.325], [2.642, 4.577, 8.325], [2.422, 0.381, 8.325], [-0.22, 4.958, 8.325], [6.386, 2.67, 8.325], [3.744, 7.247, 8.325], [-2.642, 4.577, 6.99], [-5.285, 9.154, 6.99], [1.321, 6.865, 6.99], [3.964, 2.288, 6.99], [-1.541, 7.247, 6.99], [1.101, 2.67, 6.99], [7.707, 0.381, 6.99], [5.065, 4.958, 6.99]]}}], "notes_on_the_results": {"notes": ["in the first cell, the contact's top atoms have rearranged, by up to 0.58 Å over the learned potential's relaxation and DFT's, while the slab's underside was held flat, so the barriers and the step in the vacuum level include any change that this makes in the contact", "in the first cell, the atoms of the sheet's lowest plane lie from 0.24 to 1.92 Å over the contact's top plane, and the barriers are means over places that differ by up to 0.72 eV", "in the second cell, the contact's top atoms have rearranged, by up to 0.73 Å over the learned potential's relaxation and DFT's, while the slab's underside was held flat, so the barriers and the step in the vacuum level include any change that this makes in the contact", "in the second cell, the atoms of the sheet's lowest plane lie from 0.15 to 2.04 Å over the contact's top plane, and the barriers are means over places that differ by up to 1.22 eV", "in the slab's own method the sheet's valence edge lies at −0.05 eV from the Fermi level, so with 0.1 eV of smearing holes enter that band and hold the Fermi level there; the hole barrier uses HSE06's edge with its spin–orbit shift, which lies at −0.28 eV from that one", "a bond in the sheet has changed by over 10%, so the barriers only say where the free sheet's edges would lie"]}, "run_times": ["starting structure from the learned potential PET-MAD, 2 runs (75 to 83 atoms): 109 to 114 s each on 16 vCPUs (AMD EPYC).", "r²SCAN+rVV10 relaxation in our DFT code, 5 runs (75 to 83 atoms): 909 to 3,489 s each on 16 vCPUs (AMD EPYC, Intel Xeon).", "r²SCAN+rVV10 single point in our DFT code, 2 runs (75 to 83 atoms): 101 to 115 s each on 60 vCPUs (AMD EPYC, Intel Xeon).", "r²SCAN+rVV10 single points on the whole and its two parts in our DFT code, 2 runs (75 to 83 atoms): 209 to 325 s each on 16 vCPUs (AMD EPYC)."]}